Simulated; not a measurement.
{"formula": "Sc7Sn3", "space_group": "Immm", "property": "electric field gradients and quadrupole couplings", "method": {"name": "r²SCAN", "program": "dft", "known_error": "In our tests on 74 crystals, none a known magnet or with a U, 83 quadrupole couplings lay typically 10% from the measured ones, but small ones can be far off, and in four salts with nearly degenerate d orbitals Fe's Mössbauer splittings were mostly 1.6 to 3 times too large."}, "notes": ["The gradients are for atoms at rest. Vzz is the tensor's principal value of largest size. A coupling is the size of eQVzz/h, for the isotope's tabulated quadrupole moment Q (Stone, IAEA, INDC(NDS)-0833, 2021). A site's number counts its element's sites in the structure's order.", "Spin–orbit coupling is left out, which can move the gradients at and beside Sn. In our tests it moved some heavy elements' by next to nothing, and Bi's in Bi₂Se₃ by over half.", "The gradients are those of the magnetic state, whose order, uneven filling of the orbitals or slight distortion can give a site a gradient or an asymmetry that the structure's symmetry forbids. Where it makes a site's atoms differ, the largest is given. An NQR line leaves out the hyperfine field of that order, which would split it.", "The remaining notes are on the crystal's structure and ground state.", "r²SCAN can give a metal moments that are too large, or that the real one lacks, and can choose the wrong order."], "caution": "Some of these results are doubtful; see the notes after them.", "structure": {"cell": {"a": 4.865, "b": 6.238, "c": 15.075}, "sites": [["Sc", "2a", 0, 0, 0], ["Sc", "4j", 0.5, 0, 0.3021], ["Sc", "8l", 0, 0.2506, 0.3931], ["Sn", "2d", 0.5, 0, 0.5], ["Sn", "4i", 0, 0, 0.1978]], "relaxed_in": "r²SCAN", "starting_structure": "a calculated one from the Alexandria database"}, "values": {"sites": {"Sc1": {"Vzz_1e21_V_per_m2": -2.35, "asymmetry": 0.23, "Vzz_axis": "along a", "isotope": "45Sc", "quadrupole_coupling_size_MHz": 12.5, "highest_NQR_line_MHz": 2.67}, "Sc2": {"Vzz_1e21_V_per_m2": 2.49, "asymmetry": 0.09, "Vzz_axis": "along b (towards a neighbouring Sn)", "isotope": "45Sc", "quadrupole_coupling_size_MHz": 13.2, "highest_NQR_line_MHz": 2.83}, "Sc3": {"Vzz_1e21_V_per_m2": -1.1, "asymmetry": 0.77, "Vzz_axis": "at 45° to its shortest bond (to Sc)", "isotope": "45Sc", "quadrupole_coupling_size_MHz": 5.85, "highest_NQR_line_MHz": 1.17}, "Sn1": {"Vzz_1e21_V_per_m2": 6.15, "asymmetry": 0.78}, "Sn2": {"Vzz_1e21_V_per_m2": -3.98, "asymmetry": 0.83}}}, "ground_state": {"method": "r²SCAN", "program": "dft", "energy_above_hull_meV_per_atom": 34, "magnetic_order": "ferromagnetic"}, "notes_on_the_results": {"notes": ["At Sn1 and Sn2, a coarser mesh of k-points may change the gradient by up to a quarter, or by 0.04 × 10²¹ V/m² where it is small.", "Where the asymmetry is near 1, Vzz's sign and axis say little.", "The remaining notes are on the crystal's structure and ground state.", "The crystal's relaxation moved far from the starting structure.", "The crystal's relaxation began in space group C2/m with 10 atoms in the primitive cell, and ended within 0.03 Å of the higher symmetry of space group Immm."]}, "run_times": {"this_property": ["r²SCAN single point with electric field gradients, 2 runs (10 atoms, spin-polarised): 71 s (960 k-points) and 3.0 min (1,944 k-points) on 16 vCPUs."]}}